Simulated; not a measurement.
{"formula": "CsTa3O6(SeO3)2", "space_group": "P-3m1", "property": "the band gap in LAK, TASK, mTASK or HLE17, semilocal stand-ins for a hybrid", "method": {"name": "a meta-GGA made for gaps, starting from the crystal as relaxed in r²SCAN", "program": "VASP 6.6.1", "settings": {"functional": "LAK"}, "run_in": "LAK", "in_general": "Each meta-GGA is self-consistent on the ground state's structure and magnetic order, without spin–orbit coupling. In our tests against measured gaps, mean errors for s–p semiconductors and wide-gap insulators were: TASK +0.1 and −0.5 eV, mTASK +0.4 and +0.5, LAK −0.2 and −2.4, HLE17 −0.3 and −1.7, and r²SCAN −0.6 and −2.5. All were low for oxides with empty d shells, and TASK averaged −0.7 in oxides and fluorides. VASP gives the levels, and our own scripts find the band edges. Any check in GPAW calls Libxc through a wrapper of our own for LAK and HLE17, and makes some of its PAW files afresh."}, "structure": {"cell": {"a": 5.549, "c": 10.662}, "sites": [["Cs", "1a", 0, 0, 0], ["Ta", "1b", 0, 0, 0.5], ["Ta", "2d", "1/3", "2/3", 0.3016], ["Se", "2d", "1/3", "2/3", 0.7501], ["O", "6i", 0.1658, 0.8342, 0.3918], ["O", "6i", 0.4925, 0.5075, 0.8233]], "relaxed_in": "r²SCAN", "starting_structure": "a measured one from the Crystallography Open Database"}, "values": {"band_gap_in_LAK_in_eV": 3.36, "excess_of_the_least_direct_gap_over_the_band_gap_in_LAK_in_eV": 0}, "notes_on_the_results": {"notes": ["Band gap in LAK, by VASP, on the structure that r²SCAN gave: 3.36 eV, direct, at Γ.", "Band gap in r²SCAN itself, by our DFT code in the ground state: 3.16 eV, direct, at Γ."]}, "run_times": {"this_calculation": ["VASP, LAK ground state and band-edge search (18 atoms, 48 k-points): 4.0 min on 16 vCPUs (AMD EPYC)."]}}